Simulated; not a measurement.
{"formula": "TmCrO4", "space_group": "I4_122", "property": "piezoelectric response", "method": {"name": "r²SCAN+U (U = 1 eV on Cr), from the Berry phases and stresses of strained cells, the Born charges and the vibrations at Γ, at 0 K, with those charges from Berry phases, and with the electronic permittivity in HSE06, in its magnetic order", "program": "our DFT code", "known_error": "In our tests of r²SCAN on three crystals like wurtzite, d₃₃ was 2 to 20% from the measured one, and a soft crystal's coefficients, or those whose electrons' and atoms' parts largely cancel, can be much further off; none of those tests used our PAW files with 4f in the core or was on a magnet."}, "notes": ["Perturbation theory here doesn't take r²SCAN with spin, so the electronic permittivity, on which k² and g rest in part, is HSE06's. In our tests HSE06's electronic permittivity was 5% below the measured one in MnO, and 7 to 25% below PBEsol+U's in four oxides.", "The coefficients are the independent ones of one domain, in Voigt's notation, with x along a and y in the plane of a and b. e is for a held strain, and d for a free crystal. Both change sign in the inverted crystal.", "The remaining notes are on the crystal's structure and ground state.", "Tm is calculated as trivalent, with its 4f electrons held in the core, so their moment and levels are left out. Its PAW file is pslibrary's, regenerated with an added f projector that was set by agreement with VASP.", "Tm's empty 4f level may really lie below the conduction band, and narrow the gap.", "r²SCAN+U can choose the wrong magnetic order, or give one to a crystal that really has none.", "With a U, an order of the d orbitals can distort a crystal far more than it really does."], "caution": "The crystal's structure or ground state is in some doubt; see the notes after the results.", "values": {"largest_longitudinal_e_C_per_m2": 0.0, "largest_longitudinal_d_pC_per_N": 0.0, "largest_shear_d_pC_per_N": 2.4, "size_of_hydrostatic_d_pC_per_N": 0.0, "largest_longitudinal_g_mV_m_per_N": 0.0, "largest_thickness_coupling_k2_percent": 0.0, "largest_shear_thickness_coupling_k2_percent": 0.1, "largest_clamped_film_e31f_C_per_m2": 0.14, "largest_harvesting_figure_GPa": 0.22, "e_C_per_m2": {"e14": 0.13}, "d_pC_per_N": {"d14": 2.4}, "elastic_constants_GPa": {"C11": 252, "C12": 74.4, "C13": 98.0, "C33": 338, "C44": 55.3, "C66": 21.2}}, "structure": {"cell": {"a": 7.012, "c": 6.173}, "sites": [["Tm", "4a", 0, 0, 0], ["Cr", "4b", 0, 0, 0.5], ["O", "16g", 0.0047, 0.1848, 0.3237]], "relaxed_in": "r²SCAN+U (U = 1 eV on Cr)", "starting_structure": "a measured one from the Crystallography Open Database"}, "ground_state": {"method": "r²SCAN+U", "program": "our DFT code", "energy_above_hull_meV_per_atom": 0, "magnetic_order_without_4f_moments": "ferromagnetic"}, "notes_on_the_results": {"notes": ["Its symmetry allows a shear response alone, and no longitudinal one. Of e₁₄, 0.00 comes from the electrons with the atoms held, and +0.13 from the atoms' shifts, to which the vibration at 774 cm⁻¹ (74% O and 26% Cr, by kinetic energy) gives +0.36.", "A plate's most nearly longitudinal thickness vibration has a coupling k² of under 0.1%, however the plate is cut. A shear thickness vibration's k² is up to 0.1%, with the normal along (x, y, z) = (0.84, 0.00, 0.54). Its motion is along (x, y, z) = (0.00, 1.00, 0.00), with an e of 0.06 C/m² in size and a stiffness at zero field of 31.1 GPa. The static permittivity along that normal is 13.6.", "In a film that its substrate holds in the plane, the transverse coefficient e₃₁,f, which is the charge on its faces for a stretch in the plane, is up to 0.14 C/m² in size, with the film's normal along (x, y, z) = (0.32, 0.93, 0.20). With that normal, e₃₁,f is +0.14 C/m² for a stretch along (x, y, z) = (0.74, −0.11, −0.66), against −0.11 for one across that. Of the +0.14, +0.01 comes from the electrons with the atoms held, and +0.13 from the atoms' shifts, to which the vibration at 774 cm⁻¹ (74% O and 26% Cr, by kinetic energy) gives +0.39. The harvesting figure e₃₁,f²/ε is up to 0.22 GPa, with the normal along (x, y, z) = (0.30, 0.94, 0.15), where the film's relative permittivity is 10.2.", "The largest shear coefficient of any cut is 2.4 pC/N in size, with the field along any direction normal to c, and the shear in the plane normal to the field. The crystal isn't polar, so an equal pressure on all sides gives no polarisation.", "For comparison, the crystal was relaxed again and calculated wholly in PBEsol, with a U of 2.8 eV on Cr. Its volume there is 0.8% smaller. Its gap on the k-mesh is then 0.35 eV. That gives a largest longitudinal e of 0.00 C/m² and d of 0.0 pC/N. That relaxation, and any run in PBEsol with phonons or Berry phases, count in this record's times, but not in its values.", "The remaining notes are on the crystal's structure and ground state.", "The crystal's structure is within 0.1 Å of space group I4_1/amd.", "The crystal's relaxation began in space group I4_1/amd with 12 atoms in the primitive cell, and didn't keep that symmetry.", "Learned potentials relaxed some other structures of this formula and put them higher, and DFT didn't calculate them, so one may still be lower.", "In our tests on oxides of tetravalent or pentavalent Cr, so narrow a gap in r²SCAN with a U was typically a quarter of HSE06's. So it may be several times too narrow, though the only one that we could set against measurement was too wide."]}, "run_times": {"this_property": ["Our DFT code, r²SCAN+U finite-difference Γ-point phonons with their ground state (12 atoms, 256 k-points, spin-polarised): 6.5 min on 16 vCPUs (AMD EPYC).", "Our DFT code, r²SCAN+U single point with Berry-phase polarisation (12 atoms, 7×7×7 k-mesh, spin-polarised): 27 s on 4 vCPUs (AMD EPYC).", "Our DFT code, r²SCAN+U single point with Berry-phase polarisation, 15 runs (12 atoms, spin-polarised): from 16 s to 49 s (both of those: 8×8×8 k-mesh) on 16 vCPUs (AMD EPYC), summing to 8.7 min.", "Our DFT code, HSE06 single point (12 atoms, 45 k-points, spin-polarised): 1.8 min on 16 vCPUs (AMD EPYC).", "Our DFT code, HSE06 DFPT permittivity and Born charges with their ground state (12 atoms, 45 k-points, spin-polarised): 13 min on 32 vCPUs (AMD EPYC).", "Our DFT code, PBEsol+U single point, 5 runs (12 atoms, spin-polarised): from 6 s (32 k-points, light settings) to 32 s (256 k-points) on 4 vCPUs (AMD EPYC), summing to 64 s.", "Our DFT code, PBEsol+U search for the lowest filling of the orbitals, 2 runs (12 atoms, 3×3×3 k-mesh, spin-polarised, light settings): 7 to 55 s each on 4 vCPUs (AMD EPYC).", "Our DFT code, PBEsol+U relaxation (12 atoms, 5×5×5 k-mesh, spin-polarised, 9 steps): 2.2 min on 4 vCPUs (AMD EPYC).", "Our DFT code, PBEsol+U relaxation (12 atoms, 256 k-points, spin-polarised, 2 steps): 18 s on 16 vCPUs (AMD EPYC).", "Our DFT code, PBEsol+U single point with band energies (12 atoms, 256 k-points, bands at 97 k-points, spin-polarised): 18 s on 16 vCPUs (AMD EPYC).", "Our DFT code, PBEsol+U single point with band energies, 2 runs (12 atoms, 256 k-points, spin-polarised): 30 s (bands at 10 k-points) and 35 s (bands at 39 k-points) on 4 vCPUs (AMD EPYC).", "Our DFT code, PBEsol+U DFPT Γ-point phonons, permittivity and Born charges with their ground state (12 atoms, 256 k-points, 256-point k-mesh for the field's response in a reduced basis, 1,152-point k-mesh for the sum of the electric susceptibility, spin-polarised): 6.3 min on 16 vCPUs (AMD EPYC).", "Our DFT code, PBEsol+U single point with Berry-phase polarisation, 5 runs (12 atoms, 8×8×8 k-mesh, spin-polarised): 42 to 66 s each on 16 vCPUs (AMD EPYC), summing to 4.8 min.", "Together these used 15 vCPU-hours."]}}